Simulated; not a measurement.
{"property": "how strain changes a point defect's energies", "host": "L1₂ Al3Sc", "formula": "Al3Sc", "defect": "P on a site of Al", "symbol": "P_Al", "method": "Plane-wave PAW DFT, in a supercell of 108 sites with 6×6×6 k-points, Methfessel–Paxton smearing of 0.2 eV and the defect's own symmetry, at 0 K and without vibrations, dispersion or spin–orbit coupling. It started on that site and was rattled and relaxed, and no other site was searched. PBEsol relaxed the atoms to 0.005 eV/Å without strain, and to 0.01 at each strain of the series. r²SCAN and RPBE each moved the atoms again, without strain. Each method has its own lattice and elastic constants, and its cutoff's middle is 390 eV in PBEsol, 450 eV in r²SCAN and 390 eV in RPBE. Each relaxed cell was searched for lower electronic states of that symmetry. A strained one starts from the unstrained structure and magnetic order, so another form may come lower under strain. Dipoles come from the stress less the perfect supercell's, averaged over the defect's own symmetry.", "known_error": "On about 4×4×4 k-points the main method (PBEsol, or RPBE in Fe, Co and Ni) missed 63 measured volumes of solutes and vacancies in elemental metals by just over 25% of their mean size on average, with every clear sign right, which narrowly fails a mark that was set beforehand. It was worst in iron and for both vacancies that were checked, whose contractions came out about twice the measured ones. No compound was checked. The series' departures from straight lines depend on the k-mesh, and are unsure.", "definitions": "Strain and stress are positive in tension. The conventional cell's a lies along x and its b in the plane of x and y, and tensors are listed as xx, yy, zz, yz, xz and xy. The elastic dipole is minus the formation energy's slope in the strain, with the atoms' chemical potentials fixed. The relaxation volume is that energy's slope in the pressure, where 1 Å³ is 6.24 meV/GPa. It's the crystal's change of volume at a fixed number of sites. An atom's listed neighbours are only its nearest, and may leave out bonds that are over about a tenth longer. Under biaxial strain the crystal is a film on the named plane with a free face, and under uniaxial stress a bar along the named direction with free sides, both by linear elasticity. Slopes are for the printed orientation under each equivalent plane or direction. The series takes at each sign the one that lowers the energy most, as if the defect could turn.", "notes": [], "host_crystal": {"space_group": "Pm-3m", "a_b_c_Å": {"PBEsol": [4.071, 4.071, 4.071], "r²SCAN": [4.086, 4.086, 4.086], "RPBE": [4.138, 4.138, 4.138]}, "volume_per_atom_Å3": {"PBEsol": 16.87, "r²SCAN": 17.06, "RPBE": 17.71}, "bulk_modulus_GPa": {"PBEsol": 92, "r²SCAN": 94, "RPBE": 83}, "elastic_constants_in_PBEsol_GPa": {"C11": 192, "C12": 42, "C44": 78}}, "structure_in_PBEsol": {"point_group_within_0.04_Å": "4/mmm", "in_words": "One P has 4 Sc at 2.76 Å and 8 Al at 2.92 Å, and lies on a site of Al, which in the perfect crystal has 12 neighbours at a mean 2.88 Å.", "nearest_atoms_Å": ["P 0.00 0.00 0.00", "Sc 0.00 -1.95 -1.95", "Sc 0.00 -1.95 1.95", "Sc 0.00 1.95 -1.95", "Sc 0.00 1.95 1.95", "Al 2.09 -2.04 0.00", "Al 2.09 0.00 -2.04", "Al 2.09 0.00 2.04", "Al -2.09 -2.04 0.00", "Al -2.09 0.00 -2.04", "Al 2.09 2.04 0.00", "Al -2.09 0.00 2.04", "Al -2.09 2.04 0.00"]}, "Bader_charges_and_volumes_in_PBEsol": "P -1.57 e and 23.4 Å³; the perfect host's Al -0.36 e and 18.4 Å³; the perfect host's Sc +1.09 e and 12.2 Å³", "elastic_dipole_eV": {"PBEsol": [1.3, -3.4, -3.4, 0.0, 0.0, 0.0], "r²SCAN": [1.4, -3.3, -3.3, 0.0, 0.0, 0.0], "RPBE": [2.0, -2.7, -2.7, 0.0, 0.0, 0.0]}, "relaxation_volume_Å3": {"PBEsol": -3.1, "r²SCAN": -3.0, "RPBE": -2.2}, "slopes_of_the_formation_energy": {"meV_per_%_of_biaxial_strain": {"(0 0 1), (0 1 0)": {"PBEsol": 6, "r²SCAN": 6, "RPBE": -5}, "(1 0 0)": {"PBEsol": 73, "r²SCAN": 72, "RPBE": 64}}, "meV_per_%_of_strain_under_uniaxial_stress": {"[1 0 0]": {"PBEsol": -25, "r²SCAN": -25, "RPBE": -30}, "[0 1 0], [0 0 1]": {"PBEsol": 30, "r²SCAN": 30, "RPBE": 26}}}, "agreement_of_the_methods": "Each of the defect's volumes and slopes has 3 methods. Of the 4 that aren't close to zero, they agree on every sign, and their range is a median 15% of the largest size.", "series_in_PBEsol": {"hydrostatic_pressure": {"volume_change_%": [-1.5, 0.0, 1.5], "pressure_GPa": [1.42, 0.0, -1.33], "defect": {"change_in_formation_energy_meV": [-29, 0, 26], "mean_distance_from_P_to_its_4_nearest_Sc_Å": [2.745, 2.756, 2.767]}}, "biaxial_strain_on_(0 0 1)_unless_another_is_named": {"strain_%": [-2.0, -1.0, 0.0, 1.0, 2.0], "stress_GPa": [-4.75, -2.26, 0.0, 2.05, 3.88], "volume_change_per_unit_strain": 1.56, "defect": {"plane": ["(1 0 0)", "(1 0 0)", null, "(0 0 1)", "(0 0 1)"], "change_in_formation_energy_meV": [-178, -81, 0, -2, -17], "mean_distance_from_P_to_its_4_nearest_Sc_Å": [2.693, 2.724, 2.756, 2.756, 2.757]}}, "uniaxial_stress_along_[1 0 0]_unless_another_is_named": {"strain_%": [-1.0, 0.0, 1.0], "stress_GPa": [-1.79, 0.0, 1.74], "volume_change_per_unit_strain": 0.64, "defect": {"direction": ["[0 1 0]", null, "[1 0 0]"], "change_in_formation_energy_meV": [-34, 0, -31], "mean_distance_from_P_to_its_4_nearest_Sc_Å": [2.742, 2.756, 2.744]}}}, "run_times": ["PBEsol relaxation, in the DFT code (108 atoms): 22 s on 32 vCPUs (AMD EPYC).", "PBEsol relaxation and search for lower states of the perfect supercell, in the DFT code (108 atoms): 32 s on 32 vCPUs (AMD EPYC).", "PBEsol relaxation and search for lower states, in the DFT code (108 atoms): 106 s on 32 vCPUs (AMD EPYC).", "PBEsol relaxations and searches for lower states under strain of the perfect supercell, in the DFT code, 5 runs (108 atoms): 64 to 221 s each on 32 vCPUs (AMD EPYC).", "PBEsol relaxations and searches for lower states under strain, in the DFT code, 3 runs (108 atoms): 291 to 476 s each on 32 vCPUs (Intel Xeon).", "r²SCAN relaxation and search for lower states of the perfect supercell, in the DFT code (108 atoms): 53 s on 32 vCPUs (AMD EPYC).", "r²SCAN relaxation and search for lower states, in the DFT code (108 atoms): 452 s on 32 vCPUs (AMD EPYC 9755).", "RPBE relaxation and search for lower states of the perfect supercell, in the DFT code (108 atoms): 46 s on 32 vCPUs (AMD EPYC).", "RPBE relaxation and search for lower states, in the DFT code (108 atoms): 261 s on 32 vCPUs (AMD EPYC 9755)."]}